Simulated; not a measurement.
{"subject": "ZnO with Ti on 2.08% of the Zn sites (8.8×10²⁰ cm⁻³)", "series": ["Dopants on 2.08% of the Zn sites of ZnO (8.8×10²⁰ cm⁻³)", "Ti on Zn in ZnO"], "host": {"name": "ZnO", "space_group": "P6_3mc", "conventional_vectors_ang": {"a": [3.235, 0.0, 0.0], "b": [-1.618, 2.802, 0.0], "c": [0.0, 0.0, 5.212]}, "about": "Its lattice was relaxed beforehand in our DFT code, with r²SCAN.", "conduction_edge_at": "Γ", "valence_edge_at": "Γ"}, "cell": {"about": "One neutral dopant in a periodic cell with the undoped lattice, so the dopants form an ordered array, all of them substitutional, with no pairs, clusters or compensating defects. It doesn't show whether so much can be dissolved, or how much of it would be active in a real sample. In particular, one neutral dopant can't form a negative DX centre by taking another's electron.", "formula": "Zn47O48Ti", "nearest_dopants_apart_ang": 10.4, "vectors_ang": [[0.0, 0.0, -10.423], [-9.706, -5.604, 0.0], [-9.706, 5.604, 0.0]]}, "structure": {"method": "r²SCAN in VASP 6.6.1 (our patched build), on a k-mesh of 3×3×3, through Γ, with our own optimiser. PBEsol first relaxed 6 starts with no symmetry in a cell of 72 atoms: the dopant on its site, with its neighbours moved out or in, with a bond broken in either of two ways, and shaken. r²SCAN then relaxed the lowest few there, each with the symmetry that it nearly had, and the best once more with no symmetry and a bond stretched. That search was repeated in a cell of 32 atoms, where free electrons cost more, and its best form, if new, was tried too. The lowest, and up to five others that might be lower at this concentration, were then relaxed in this cell. A form with less symmetry is taken only if it's lower by about 0.03 eV. In r²SCAN, a dopant whose valence differs from the replaced atom's began with a moment, and unless one is given lost it, or was lower without it. A hybrid's own relaxation, which wasn't run, might trap a carrier that this leaves free.", "known_error": "The search can miss a lower form for a dopant with two or more spare electrons. ", "site": "Zn site, beside 4 O", "point_group": "3m", "keeps_the_site's_symmetry": true, "dopant's_move_ang": 0.0, "bonds_ang": ["O 1.843", "O 1.844", "O 1.844", "O 1.844"], "the_replaced_atom's_bonds_ang": ["O 1.971", "O 1.971", "O 1.971", "O 1.978"], "atoms_near_the_dopant_ang": ["Ti 0.000 0.000 0.000", "O 0.000 0.000 1.843", "O -1.518 -0.876 -0.573", "O 0.000 1.753 -0.573", "O 1.518 -0.876 -0.573", "O 0.000 0.000 -3.162", "Zn -1.643 -0.949 -2.664", "Zn 0.000 1.897 -2.664", "Zn 1.643 -0.949 -2.664", "Zn -1.672 -0.965 2.665", "Zn 0.000 1.931 2.665", "Zn 1.672 -0.965 2.665", "Zn -3.304 0.023 0.025", "Zn 1.632 -2.873 0.025", "Zn -1.632 -2.873 0.025", "Zn 1.672 2.850 0.025", "Zn -1.672 2.850 0.025", "Zn 3.304 0.023 0.025", "O 0.000 -3.717 -0.632", "O 3.219 1.858 -0.632", "O -3.219 1.858 -0.632", "O -3.220 0.001 1.979", "O 1.609 -2.789 1.979", "O -1.609 -2.789 1.979", "O 1.611 2.788 1.979", "O -1.611 2.788 1.979", "O 3.220 0.001 1.979"]}, "lattice_strain": {"method": "r²SCAN in VASP 6.6.1 (our patched build): the doped cell's stress, less the undoped cell's and corrected for the plane waves' cutoff and the forces left on its atoms, over the host's stiffness. This is the strain that would free the cell, to first order, averaged over the dopant's orientations. It includes the free carriers' own effect. The bands below are at the undoped lattice, and the gap's further change is the undoped host's under this strain, in r²SCAN.", "known_error": "Against measured lattices, for 17 dopants in Si, Ge, diamond, GaAs, GaSb and two oxides, the median error in the strain over the dopants' density was 0.25 Å³, or 9%, with every sign right, which passed our check. In those oxides, Nb's in SrTiO₃ was 1% too large, and Sn's in In₂O₃ 37% too small. It has no layered host.", "mean_linear_strain_percent": 0.277, "by_axis_percent": {"across c": 0.214, "along c": 0.401}, "linear_strain_over_the_dopants'_density_ang3": 3.14, "gap's_further_change_eV": -0.015}, "bands": {"method": "Each method is a self-consistent run in VASP 6.6.1 (our patched build) on the structure above, with a Gaussian smearing of 0.08 eV and no spin–orbit coupling. Our own script unfolds its orbitals by projecting them on the host's Bloch states. A doped cell's band edge is where most of the weight of the host's edge state has gone, so the dopant's own states may lie in the gap beyond it. Where the dopant splits degenerate states, an edge or valley is the mean of those that fold onto one k-point of the cell. Changes are from the same cell with no dopant, and an edge's own shift is against the mean potential at the cores of the host's atoms beyond the dopant's neighbours. A share on an atom is that of the weight within all the atoms' spheres. Carriers count as free where over half of their orbital (or 35%, if that gives a whole number of them) lies on the host's few states nearest the edge, or nearly all on its nearest dozen, and the edge itself holds some. Two filled orbitals that share one such state evenly count as one. The plane waves reach 430 eV, with the PAW files O_GW, Ti_sv and Zn_GW. The undoped host's Fermi surface for that many carriers comes from fine k-meshes of its primitive cell, in the same method, at 0 K, and gives the rigid bands' values. The unfolded band's shift and slope at one pair of k-points then give the values with the dopant, and those with the same carriers in a uniform background in its place. Those points lie away from the array's Bragg planes, on HSE06's surface for the nearest of 0.5, 1, 2 or 3 carriers in the cell. An ordered array also slows an orbital just by mixing in the host's states that it folds nearby, as a random alloy wouldn't. So the slope is divided by that which the same mixture of up to 14 of the nearest would have in the rigid bands. The Fermi level and the edges keep the array's repulsion between those states, except among nearly level ones, whose mean is taken. The optical mass is ne²/ε₀ωp², with ωp unscreened, so a measured plasma edge lies lower by about √ε∞. It has no enhancement by phonons. None of these functionals has the carriers' dynamical screening, which narrows a real doped crystal's gap, and only the hybrid has part of their exchange. The absorption edge is the lowest vertical transition that the carriers don't block, whether or not it's allowed, with no excitons or band tails. The band that holds no carriers is taken to shift as its edge does. The array folds host states near the conduction edge onto each other, and the dopant's self-consistent potential mixes them. The scattering potential is the root-mean-square matrix element between those that first become nearly level, about 1.05 eV from the edge and 0.60 Å⁻¹ apart, times the cell's volume. Where a second band is nearly level at the same wavevector, the mean includes the element with it too, which may be zero by symmetry. In the Born approximation the rate of scattering between them goes as its square. It isn't a mobility, and says nothing of scattering between other states. It's left out where the dopant mixes them strongly with further levels. Levels are from the doped cell's valence edge, and their ranges are over the k-points that were run. The dopant's own are the states with over a quarter of their weight on it, within the energies that were looked at.", "known_error": "The masses missed our check against measured plasma energies: for 10 pairs of host and dopant, HSE06's median error was 32%, and the meta-GGAs' 19 to 34%. In HSE06, Mo in In₂O₃ got no mass, and counts as a miss. P in Ge was within 1%, Sn in In₂O₃ about 10% too light, C in GaAs 45% too heavy, and Nb in SrTiO₃ 65% too light. Two labs' masses for Al in ZnO themselves differ by a factor of 1.8. The rise of the absorption edge, or of the Fermi level over the valence edge, missed our check: for 10 donors in oxides and GaN, HSE06's was always above the measured one, by a median of 0.24 eV, or 82%, and the meta-GGAs' by 0.23 to 0.29 eV. It had the right order in 39 of the 41 pairs of one lab's samples that differ by over 0.05 eV. The gap's narrowing by carriers missed our check: for Si in β-Ga₂O₃ and Zn in GaAs, HSE06 gave only about 12% of that inferred from measurements, and the meta-GGAs about 5%. In our tests on F in ZnO and Al in Si, a cutoff of 620 eV with finer grids moved the meta-GGAs' change of gap, Fermi level and mass by at most 1%. For Al in 54 atoms of Si, a finer k-mesh moved HSE06's by 3%, 1% and under 1%. The array's shape matters. For 147 dopants in two shapes of cell, scaled to one concentration, r²SCAN's change of gap differed by a median of 0.012 eV (28% of it), and for one in ten by over 0.04 eV, or more than its own size. Between two shapes of cell, for 120 donors and acceptors in r²SCAN, the dopant's effect on the Fermi level differed by a median of 0.006 eV (2% of its depth), and for one in ten by over 0.04 eV (9%). Its effect on the mass differed by under 4% of the mass for nine in ten.", "r²SCAN, a meta-GGA": {"k_mesh": "3×3×3, through Γ", "spin": "It was started with a moment, and lost it.", "outcome": "Each dopant gives 2 free electrons to the host's conduction band, or 1.8×10²¹ cm⁻³.", "undoped_gap_eV": 1.232, "gap_change_eV": -0.007, "conduction_edge": {"shift_eV": -0.023, "weight_kept_percent": 99, "on_the_dopant_percent": 0.6}, "valence_edge": {"shift_eV": -0.016, "weight_kept_percent": 85, "on_the_dopant_percent": 0.1}, "free_electrons": {"with_the_dopant": {"fermi_level_above_the_conduction_edge_eV": 1.422, "fermi_level_above_the_valence_edge_eV": 2.647, "absorption_edge's_rise_eV": 1.589, "optical_mass_in_electron_masses": 0.539, "unscreened_plasma_energy_eV": 2.13}, "undoped_in_a_uniform_background": {"gap_change_eV": -0.037, "fermi_level_above_the_conduction_edge_eV": 1.481, "absorption_edge's_rise_eV": 1.618, "optical_mass_in_electron_masses": 0.522, "unscreened_plasma_energy_eV": 2.16}, "undoped_with_rigid_bands": {"fermi_level_above_the_conduction_edge_eV": 1.471, "absorption_edge's_rise_eV": 1.645, "optical_mass_in_electron_masses": 0.523, "optical_mass_by_axis": {"across c": 0.53, "along c": 0.509}, "unscreened_plasma_energy_eV": 2.16, "states_at_the_fermi_level_per_eV_cm3": 2.6e+21}, "rigid_bands'_change_with_spin_orbit_coupling": {"fermi_level's_depth_eV": 0.0, "optical_mass_percent": 0}}, "band_at_the_fermi_surface": {"slope_over_the_undoped_band's": 0.97, "with_only_the_seven_nearest_put_down_to_the_array": 0.97, "with_the_array's_own_slowing": 0.96, "weight_kept_percent": 95, "on_the_dopant_percent": 2.4, "mostly_in_its_shell": "d", "on_the_replaced_atom_when_undoped_percent": 0.9}, "scattering_potential_for_electrons_eV_ang3": 25.0, "dopant's_own_levels": [{"shell": "d", "lies": "in the conduction band", "mean_eV": 2.91, "range_eV": [2.81, 2.92], "filled_percent": 0, "on_the_dopant_percent": 76}, {"shell": "d", "lies": "in the conduction band", "mean_eV": 2.96, "range_eV": [2.92, 3.02], "filled_percent": 0, "on_the_dopant_percent": 65}, {"shell": "d", "lies": "in the conduction band", "mean_eV": 3.96, "range_eV": [3.61, 4.46], "filled_percent": 0, "on_the_dopant_percent": 52}], "energies_looked_at_eV": [-1.2, 4.7], "notes": ["The dopant's effect on the Fermi level's depth is uncertain, as another method's note shows.", "It may also have a state with a moment, as another method does. Their energies weren't compared."]}, "TASK, a meta-GGA made for band gaps": {"k_mesh": "3×3×3, through Γ", "spin": "It was started with a moment, and the array's moments are all parallel. An edge's level is the two spins' mean.", "outcome": "Each dopant gives 2 free electrons to the host's conduction band, or 1.8×10²¹ cm⁻³.", "moment_bohr_magnetons": {"in_its_neighbours'": -0.04}, "undoped_gap_eV": 2.066, "gap_change_eV": -0.037, "conduction_edge": {"shift_eV": -0.057, "weight_kept_percent": 99, "on_the_dopant_percent": 0.5, "minority_spin_over_majority_eV": 0.006}, "valence_edge": {"shift_eV": -0.021, "weight_kept_percent": 87, "on_the_dopant_percent": 0.1, "minority_spin_over_majority_eV": 0.0}, "free_electrons": {"with_the_dopant": {"fermi_level_above_the_conduction_edge_eV": 1.366, "fermi_level_above_the_valence_edge_eV": 3.396, "absorption_edge's_rise_eV": 1.509, "optical_mass_in_electron_masses": 0.52, "unscreened_plasma_energy_eV": 2.16}, "undoped_in_a_uniform_background": {"gap_change_eV": -0.093, "fermi_level_above_the_conduction_edge_eV": 1.419, "absorption_edge's_rise_eV": 1.505, "optical_mass_in_electron_masses": 0.503, "unscreened_plasma_energy_eV": 2.2}, "undoped_with_rigid_bands": {"fermi_level_above_the_conduction_edge_eV": 1.4, "absorption_edge's_rise_eV": 1.58, "optical_mass_in_electron_masses": 0.505, "optical_mass_by_axis": {"across c": 0.513, "along c": 0.491}, "unscreened_plasma_energy_eV": 2.19, "states_at_the_fermi_level_per_eV_cm3": 2.5e+21}}, "band_at_the_fermi_surface": {"slope_over_the_undoped_band's": 0.97, "with_only_the_seven_nearest_put_down_to_the_array": 0.97, "with_the_array's_own_slowing": 0.97, "weight_kept_percent": 95, "on_the_dopant_percent": 2.1, "mostly_in_its_shell": "d", "on_the_replaced_atom_when_undoped_percent": 0.9}, "scattering_potential_for_electrons_eV_ang3": 34.0, "dopant's_own_levels": [{"shell": "d", "lies": "in the conduction band", "spin": "majority", "mean_eV": 3.42, "range_eV": [3.39, 3.43], "filled_percent": 12, "on_the_dopant_percent": 84}, {"shell": "d", "lies": "in the conduction band", "spin": "minority", "mean_eV": 3.98, "range_eV": [3.92, 4.08], "filled_percent": 0, "on_the_dopant_percent": 76}, {"shell": "d", "lies": "in the conduction band", "spin": "majority", "mean_eV": 4.77, "range_eV": [4.41, 5.32], "filled_percent": 0, "on_the_dopant_percent": 53}, {"shell": "d", "lies": "in the conduction band", "spin": "minority", "mean_eV": 4.98, "range_eV": [4.54, 5.4], "filled_percent": 0, "on_the_dopant_percent": 61}], "energies_looked_at_eV": [-1.2, 5.5], "notes": ["The dopant's effect on the Fermi level's depth is uncertain. Against the uniform background it's -0.05 eV by the sampled k-points, but -0.18 eV by the two cells' own k-meshes, of a depth of 1.37 eV."]}, "LAK, a meta-GGA made for gaps and bonding": {"k_mesh": "3×3×3, through Γ", "spin": "It was started with a moment, and lost it.", "outcome": "Each dopant gives 2 free electrons to the host's conduction band, or 1.8×10²¹ cm⁻³.", "undoped_gap_eV": 1.462, "gap_change_eV": 0.004, "conduction_edge": {"shift_eV": -0.012, "weight_kept_percent": 99, "on_the_dopant_percent": 0.6}, "valence_edge": {"shift_eV": -0.016, "weight_kept_percent": 85, "on_the_dopant_percent": 0.1}, "free_electrons": {"with_the_dopant": {"fermi_level_above_the_conduction_edge_eV": 1.386, "fermi_level_above_the_valence_edge_eV": 2.852, "absorption_edge's_rise_eV": 1.564, "optical_mass_in_electron_masses": 0.537, "unscreened_plasma_energy_eV": 2.13}, "undoped_in_a_uniform_background": {"gap_change_eV": -0.015, "fermi_level_above_the_conduction_edge_eV": 1.442, "absorption_edge's_rise_eV": 1.601, "optical_mass_in_electron_masses": 0.519, "unscreened_plasma_energy_eV": 2.16}, "undoped_with_rigid_bands": {"fermi_level_above_the_conduction_edge_eV": 1.437, "absorption_edge's_rise_eV": 1.611, "optical_mass_in_electron_masses": 0.52, "optical_mass_by_axis": {"across c": 0.526, "along c": 0.508}, "unscreened_plasma_energy_eV": 2.16, "states_at_the_fermi_level_per_eV_cm3": 2.6e+21}}, "band_at_the_fermi_surface": {"slope_over_the_undoped_band's": 0.97, "with_only_the_seven_nearest_put_down_to_the_array": 0.97, "with_the_array's_own_slowing": 0.96, "weight_kept_percent": 95, "on_the_dopant_percent": 2.7, "mostly_in_its_shell": "d", "on_the_replaced_atom_when_undoped_percent": 0.9}, "scattering_potential_for_electrons_eV_ang3": 19.0, "dopant's_own_levels": [{"shell": "d", "lies": "in the conduction band", "mean_eV": 3.06, "range_eV": [3.0, 3.07], "filled_percent": 1, "on_the_dopant_percent": 80}, {"shell": "d", "lies": "in the conduction band", "mean_eV": 4.06, "range_eV": [3.79, 4.34], "filled_percent": 0, "on_the_dopant_percent": 53}], "energies_looked_at_eV": [-1.2, 5.0], "notes": ["The dopant's effect on the Fermi level's depth is uncertain, as another method's note shows.", "It may also have a state with a moment, as another method does. Their energies weren't compared."]}, "no_result": {"HSE06": "It wasn't run in this cell."}}, "run_times": ["PBEsol relaxation of a doped cell in VASP, 6 runs (72 atoms): 463 to 1,464 s each on 16 vCPUs (AMD EPYC).", "r²SCAN relaxation of a doped cell in VASP, 13 runs (32 to 96 atoms): 346 to 6,616 s each on 32 vCPUs (AMD EPYC).", "PBEsol relaxation of a doped cell in VASP, 6 runs (32 atoms): 153 to 673 s each on 8 vCPUs (AMD EPYC, Intel Xeon).", "r²SCAN relaxation of a doped cell in VASP, 3 runs (32 atoms): 870 to 2,435 s each on 16 vCPUs (AMD EPYC).", "r²SCAN bands of the doped cell in VASP, 2 runs (96 atoms): 857 to 2,514 s each on 32 vCPUs (AMD EPYC).", "r²SCAN bands of the undoped cell in VASP (96 atoms): 672 s on 32 vCPUs (AMD EPYC).", "r²SCAN bands of the undoped cell with carriers in a uniform background in VASP (96 atoms): 1,042 s on 32 vCPUs (AMD EPYC).", "TASK bands of the doped cell in VASP (96 atoms): 6,064 s on 32 vCPUs (AMD EPYC).", "TASK bands of the undoped cell in VASP (96 atoms): 1,101 s on 32 vCPUs (AMD EPYC).", "TASK bands of the undoped cell with carriers in a uniform background in VASP (96 atoms): 1,114 s on 32 vCPUs (AMD EPYC).", "LAK bands of the doped cell in VASP (96 atoms): 1,934 s on 32 vCPUs (AMD EPYC).", "LAK bands of the undoped cell in VASP (96 atoms): 741 s on 32 vCPUs (AMD EPYC).", "LAK bands of the undoped cell with carriers in a uniform background in VASP (96 atoms): 1,429 s on 32 vCPUs (AMD EPYC).", "r²SCAN stress of the doped cell in VASP (96 atoms): 3,346 s on 32 vCPUs (AMD EPYC).", "r²SCAN stress of the undoped cell in VASP (96 atoms): 1,824 s on 32 vCPUs (AMD EPYC)."]}